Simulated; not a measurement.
{"material": "amorphous Zr₀.₇Ti₀.₃O₁.₂₂N₀.₅₂ on monolayer WSe₂", "family": "amorphous insulators on monolayer channels", "design": {"channel": "WSe2", "host": "Zr", "guest": "Ti", "share": 0.3, "nitrogen": 0.3}, "what": "one periodic stack of amorphous Zr₀.₇Ti₀.₃O₁.₂₂N₀.₅₂ and monolayer WSe₂, with two interfaces", "formula": "Ti13W12Zr31H8N24O56Se24", "method": "A stack is periodic, with one perfect trigonal prismatic sheet of 12 formula units between the two faces of a film of the insulator. The film was melted and quenched alone by the learned potential PET-MAD, with every mass set to 25 u, and four hydrogens on each face, which extra anions balance (two H₂O in an oxide). Restraints kept it within 21 Å, the anions apart, and each hydrogen on an anion near its face. That potential, with D3's dispersion, laid the sheet on the film and set the stack's height. Then r²SCAN+rVV10 relaxed its atoms for up to about eight steps at Γ, and r²SCAN at one other k-point lined up the sheet and the film's middle by the potentials at their atoms. The insulator's edges are medians over 6 cells of the glass alone, which PET-MAD quenched and r²SCAN relaxed. They are from PBE0 with 1/ε∞ of exact exchange, in one snapshot of PET-MAD's zero-point and 300 K vibrations. The sheet is cut from the 2H crystal, as r²SCAN+rVV10 relaxes that. Its edges are the free sheet's in HSE06, each moved as spin–orbit coupling moves r²SCAN's. The code is our DFT code, but for the crystal, the spin–orbit shifts and the glass's ε∞, which are VASP's.", "check_against_measurements": {"summary": "This method failed its check, against 20 barriers for holes by photoemission on MoS₂ and WS₂ of one or more layers. A change of insulator was 1.31 eV off (root mean square), where 0.5 was allowed and predicting no change gives 1.28. The values were 1.0 eV off, and the worst, one each of TiO₂ and ZnO, 2.5 eV. Three changes of channel on silica were 0.95 eV off, against 0.57. Six conduction edges by internal photoemission were from 0.4 eV too low to 1.4 eV too high. These figures are from before hydrogen was tethered to the anions in the melt. The channel's gap, which the barrier for electrons subtracts, is unchecked, as are the density, the permittivity and the bonds.", "properties": {}}, "caveats": ["The barriers rest on the dipoles of the film's faces, which the potential and the assumed amount of hydrogen set, and the standard errors leave that out. The potential feels no long-range field, and nothing keeps a film unpolarised. So a stack's barriers are for the film's middle, between faces whose own can differ by 2 eV. An insulator that is grown on a sheet may meet it quite differently, and its screening of the sheet's gap isn't included.", "A stack has a gap if r²SCAN gives it over 0.3 eV at its one k-point. The others are averaged in, and the mean is unsound if they are the majority.", "By our own rule, a cell is partly crystallised if its cations' strongest Bragg peak is over half a perfect crystal's. Glassy ones have 0.15 to 0.4 of it, and some lie between.", "The hybrid's gaps of these glasses can miss those of real films by about 2 eV either way. Silica's is 9.9 eV against a measured 8.9 (Afanas'ev and Stesmans, 2000).", "The quick quench leaves defects in some films, such as molecules of water, or silicon with under four anions."], "this_stack": {"electron_barrier_ev": 0.895, "hole_barrier_ev": 1.059, "r2scan_gap_at_one_k_point_ev": 2.246}, "mean_of_all_stacks": {"electron_barrier_ev": 0.474, "hole_barrier_ev": 1.478, "percent_with_a_gap": 100.0}, "partly_crystallised": false, "strongest_bragg_peak_of_the_cations": 0.315, "closest_pair_across_without_hydrogen": {"atoms": "Se–O", "angstrom": 3.17}, "hydrogens_on_no_anion": 0, "oxygens_with_two_or_more_hydrogens": 0, "quench_ps": 13.8, "structure_from_learned_potential": {"lattice_angstrom": [[11.424, 0.0, 0.0], [-5.712, 9.894, 0.0], [0.0, 0.0, 23.607]], "sites_fractional": [["W", 0.1676, 0.6534, 0.0594], ["Se", 0.8349, 0.3198, 0.9877], ["Se", 0.8367, 0.3195, 0.1272], ["W", 0.3357, 0.9891, 0.0596], ["Se", 0.0016, 0.6528, 0.9883], ["Se", 0.0, 0.6536, 0.1287], ["W", 0.169, 0.1538, 0.0579], ["Se", 0.8342, 0.8187, 0.9882], ["Se", 0.8355, 0.8207, 0.1291], ["W", 0.3357, 0.4871, 0.0589], ["Se", 0.0018, 0.1533, 0.9874], ["Se", 0.0021, 0.1534, 0.1282], ["W", 0.5029, 0.8206, 0.0594], ["Se", 0.1693, 0.4877, 0.9886], ["Se", 0.1679, 0.4861, 0.1292], ["W", 0.5021, 0.3202, 0.0587], ["Se", 0.1703, 0.9867, 0.9876], ["Se", 0.1674, 0.9873, 0.1293], ["W", 0.6685, 0.6533, 0.059], ["Se", 0.3364, 0.3215, 0.988], ["Se", 0.3347, 0.3196, 0.1289], ["W", 0.8352, 0.9864, 0.058], ["Se", 0.5024, 0.6541, 0.9888], ["Se", 0.5017, 0.6533, 0.1296], ["W", 0.6684, 0.1529, 0.0581], ["Se", 0.3362, 0.8233, 0.991], ["Se", 0.3351, 0.8209, 0.1298], ["W", 0.8345, 0.4865, 0.0583], ["Se", 0.5017, 0.1535, 0.9882], ["Se", 0.5035, 0.1546, 0.1295], ["W", 0.0014, 0.8202, 0.0583], ["Se", 0.6681, 0.4869, 0.988], ["Se", 0.6686, 0.4865, 0.1292], ["W", 0.0024, 0.3199, 0.0578], ["Se", 0.6678, 0.9856, 0.9878], ["Se", 0.67, 0.9874, 0.1286], ["Zr", 0.4578, 0.1291, 0.7815], ["O", 0.9149, 0.7414, 0.6279], ["O", 0.9085, 0.4492, 0.7982], ["O", 0.596, 0.2934, 0.8304], ["O", 0.1176, 0.8675, 0.7697], ["Ti", 0.4005, 0.5592, 0.3715], ["O", 0.8113, 0.1479, 0.8079], ["O", 0.6984, 0.4969, 0.4663], ["O", 0.9051, 0.2245, 0.467], ["O", 0.6792, 0.5559, 0.8221], ["Zr", 0.8781, 0.1254, 0.5502], ["Zr", 0.484, 0.0912, 0.4026], ["O", 0.8929, 0.6417, 0.7381], ["Ti", 0.7687, 0.6526, 0.6808], ["O", 0.9659, 0.9864, 0.7461], ["Zr", 0.3561, 0.8172, 0.8212], ["O", 0.9017, 0.5718, 0.5428], ["O", 0.2159, 0.3339, 0.5137], ["Zr", 0.0669, 0.7074, 0.5848], ["Zr", 0.1669, 0.9563, 0.8458], ["Zr", 0.4966, 0.9649, 0.5302], ["N", 0.6408, 0.4702, 0.6974], ["Zr", 0.626, 0.8235, 0.6536], ["N", 0.6379, 0.6483, 0.6266], ["O", 0.9251, 0.3711, 0.3432], ["Ti", 0.8778, 0.5819, 0.4205], ["O", 0.7908, 0.7746, 0.5214], ["N", 0.2727, 0.1353, 0.7934], ["Zr", 0.8912, 0.5093, 0.2918], ["O", 0.8616, 0.9928, 0.4124], ["O", 0.4033, 0.7539, 0.5126], ["Zr", 0.7869, 0.3698, 0.5205], ["O", 0.4566, 0.7204, 0.7892], ["O", 0.2253, 0.7002, 0.7578], ["N", 0.112, 0.6785, 0.388], ["O", 0.7002, 0.8286, 0.3109], ["N", 0.4074, 0.3239, 0.6365], ["N", 0.9075, 0.7585, 0.3996], ["Zr", 0.6704, 0.5844, 0.5456], ["Zr", 0.0495, 0.3998, 0.409], ["N", 0.3609, 0.9447, 0.4613], ["O", 0.4303, 0.6537, 0.6759], ["Zr", 0.7399, 0.4546, 0.7733], ["O", 0.7056, 0.7488, 0.7249], ["O", 0.6393, 0.0269, 0.2562], ["Zr", 0.2449, 0.2974, 0.7782], ["Ti", 0.4767, 0.496, 0.6689], ["Zr", 0.7679, 0.701, 0.3282], ["O", 0.0136, 0.9772, 0.8705], ["N", 0.3357, 0.9282, 0.3407], ["Ti", 0.5737, 0.4367, 0.4015], ["Zr", 0.2717, 0.2398, 0.451], ["Zr", 0.224, 0.2374, 0.5896], ["O", 0.366, 0.9963, 0.8516], ["O", 0.6934, 0.9877, 0.5103], ["N", 0.0887, 0.0315, 0.6326], ["O", 0.8762, 0.3084, 0.5765], ["N", 0.4286, 0.7314, 0.3834], ["Ti", 0.7358, 0.0949, 0.4428], ["O", 0.8425, 0.6522, 0.2659], ["Zr", 0.5579, 0.8795, 0.313], ["Zr", 0.9399, 0.089, 0.6789], ["O", 0.0315, 0.2291, 0.6115], ["Ti", 0.3773, 0.9483, 0.6373], ["O", 0.4907, 0.5522, 0.5304], ["Zr", 0.8972, 0.0134, 0.8203], ["Zr", 0.3108, 0.5425, 0.5343], ["O", 0.4108, 0.4516, 0.4281], ["O", 0.5587, 0.5588, 0.3436], ["Zr", 0.9336, 0.8951, 0.464], ["N", 0.0519, 0.8535, 0.5311], ["Zr", 0.0037, 0.0803, 0.3529], ["O", 0.6443, 0.2441, 0.7295], ["N", 0.2905, 0.8937, 0.5707], ["O", 0.1764, 0.8405, 0.6692], ["Ti", 0.2305, 0.9799, 0.5075], ["O", 0.5006, 0.8852, 0.6209], ["O", 0.7287, 0.9848, 0.7102], ["Zr", 0.6131, 0.6791, 0.7985], ["Ti", 0.3272, 0.5866, 0.7399], ["N", 0.8171, 0.9634, 0.6127], ["O", 0.0254, 0.5756, 0.6631], ["O", 0.994, 0.0539, 0.525], ["O", 0.1209, 0.2539, 0.3981], ["N", 0.6507, 0.0709, 0.369], ["Ti", 0.079, 0.7021, 0.721], ["Ti", 0.2397, 0.6818, 0.3147], ["N", 0.6283, 0.1607, 0.4753], ["O", 0.6575, 0.3945, 0.5763], ["N", 0.4559, 0.2564, 0.4014], ["O", 0.9341, 0.1496, 0.2952], ["O", 0.9051, 0.2482, 0.7049], ["N", 0.2218, 0.4982, 0.3385], ["O", 0.1639, 0.2122, 0.7063], ["Zr", 0.9946, 0.3445, 0.7788], ["Zr", 0.2964, 0.7396, 0.4382], ["Zr", 0.5562, 0.2815, 0.6454], ["Zr", 0.1702, 0.0227, 0.7112], ["N", 0.7611, 0.504, 0.3619], ["Ti", 0.6921, 0.1028, 0.7484], ["Ti", 0.952, 0.9043, 0.5868], ["O", 0.9161, 0.4486, 0.4518], ["O", 0.1462, 0.449, 0.7146], ["O", 0.5205, 0.109, 0.6009], ["N", 0.7643, 0.3345, 0.2531], ["Zr", 0.7796, 0.1851, 0.2981], ["N", 0.4139, 0.4785, 0.7498], ["N", 0.2972, 0.1589, 0.5262], ["O", 0.1589, 0.7693, 0.8652], ["N", 0.0974, 0.6244, 0.2641], ["O", 0.3465, 0.6876, 0.8826], ["O", 0.0574, 0.2198, 0.8156], ["O", 0.2107, 0.5352, 0.4584], ["O", 0.724, 0.8471, 0.8399], ["O", 0.2621, 0.4435, 0.6125], ["O", 0.1504, 0.5752, 0.5722], ["O", 0.3887, 0.7497, 0.2699], ["O", 0.3778, 0.0881, 0.6947], ["Zr", 0.0702, 0.4258, 0.6319], ["O", 0.0509, 0.9525, 0.3142], ["O", 0.2119, 0.4707, 0.8138], ["Zr", 0.1297, 0.8763, 0.3686], ["N", 0.1473, 0.0169, 0.4297], ["N", 0.5165, 0.9873, 0.7715], ["H", 0.3535, 0.9611, 0.2994], ["H", 0.1816, 0.4293, 0.3064], ["H", 0.119, 0.6361, 0.2219], ["H", 0.6936, 0.3111, 0.2225], ["H", 0.0806, 0.6829, 0.857], ["H", 0.2889, 0.6813, 0.9137], ["H", 0.5787, 0.325, 0.8653], ["H", 0.2521, 0.5278, 0.8474]]}, "structure_after_r2scan": {"lattice_angstrom": [[11.424, 0.0, 0.0], [-5.712, 9.894, 0.0], [0.0, 0.0, 23.607]], "sites_fractional": [["W", 0.1962, 0.6367, 0.055], ["Se", 0.8627, 0.3022, 0.9836], ["Se", 0.8642, 0.3026, 0.1256], ["W", 0.363, 0.9702, 0.0547], ["Se", 0.0283, 0.6341, 0.9837], ["Se", 0.0279, 0.6365, 0.1243], ["W", 0.1954, 0.1361, 0.0539], ["Se", 0.8613, 0.8023, 0.9833], ["Se", 0.8641, 0.8041, 0.1255], ["W", 0.3631, 0.4702, 0.0552], ["Se", 0.0289, 0.1378, 0.9837], ["Se", 0.0298, 0.1364, 0.1252], ["W", 0.5304, 0.8038, 0.0556], ["Se", 0.1968, 0.4706, 0.9843], ["Se", 0.1961, 0.4702, 0.126], ["W", 0.529, 0.303, 0.0547], ["Se", 0.1967, 0.9696, 0.9831], ["Se", 0.1949, 0.9692, 0.1247], ["W", 0.6968, 0.6371, 0.0551], ["Se", 0.3627, 0.3041, 0.9837], ["Se", 0.3612, 0.3019, 0.1253], ["W", 0.8628, 0.9696, 0.0543], ["Se", 0.5301, 0.6367, 0.9848], ["Se", 0.5298, 0.6366, 0.1264], ["W", 0.6969, 0.1364, 0.055], ["Se", 0.3634, 0.804, 0.9852], ["Se", 0.3627, 0.8038, 0.1262], ["W", 0.8616, 0.4679, 0.0546], ["Se", 0.5304, 0.1368, 0.9841], ["Se", 0.5294, 0.1362, 0.1256], ["W", 0.0282, 0.8027, 0.0536], ["Se", 0.6958, 0.4699, 0.984], ["Se", 0.6958, 0.4699, 0.1255], ["W", 0.0298, 0.3036, 0.0546], ["Se", 0.6957, 0.9697, 0.9839], ["Se", 0.6978, 0.9703, 0.126], ["Zr", 0.4576, 0.1411, 0.7835], ["O", 0.9168, 0.7554, 0.6339], ["O", 0.9067, 0.4585, 0.8017], ["O", 0.5944, 0.303, 0.834], ["O", 0.1099, 0.8724, 0.7718], ["Ti", 0.3742, 0.5586, 0.38], ["O", 0.8096, 0.1554, 0.8089], ["O", 0.6754, 0.4955, 0.4675], ["O", 0.8936, 0.2332, 0.4681], ["O", 0.6687, 0.5677, 0.8222], ["Zr", 0.8657, 0.1245, 0.5516], ["Zr", 0.4736, 0.0984, 0.4055], ["O", 0.8909, 0.648, 0.7419], ["Ti", 0.7683, 0.6638, 0.6863], ["O", 0.9609, 0.9912, 0.7471], ["Zr", 0.3699, 0.8288, 0.8168], ["O", 0.8765, 0.5738, 0.546], ["O", 0.202, 0.3344, 0.5155], ["Zr", 0.049, 0.704, 0.5847], ["Zr", 0.1696, 0.9589, 0.8474], ["Zr", 0.4886, 0.9683, 0.5337], ["N", 0.6421, 0.4757, 0.6993], ["Zr", 0.6162, 0.824, 0.6596], ["N", 0.6442, 0.6576, 0.63], ["O", 0.9079, 0.3739, 0.3443], ["Ti", 0.8441, 0.5768, 0.424], ["O", 0.7783, 0.7703, 0.5219], ["N", 0.2677, 0.1391, 0.7951], ["Zr", 0.8695, 0.5098, 0.2921], ["O", 0.8519, 0.9967, 0.4136], ["O", 0.3922, 0.7574, 0.5154], ["Zr", 0.7717, 0.3645, 0.5203], ["O", 0.4631, 0.7482, 0.7665], ["O", 0.2246, 0.7089, 0.7548], ["N", 0.1127, 0.6802, 0.3884], ["O", 0.6829, 0.8291, 0.3126], ["N", 0.405, 0.3373, 0.6388], ["N", 0.8924, 0.7567, 0.3991], ["Zr", 0.658, 0.5825, 0.5494], ["Zr", 0.0384, 0.4127, 0.4081], ["N", 0.3568, 0.9532, 0.4657], ["O", 0.42, 0.6379, 0.6675], ["Zr", 0.7368, 0.4648, 0.7779], ["O", 0.6887, 0.7447, 0.7304], ["O", 0.6263, 0.0298, 0.2563], ["Zr", 0.2408, 0.3022, 0.7796], ["Ti", 0.4867, 0.5039, 0.675], ["Zr", 0.7413, 0.6954, 0.3298], ["O", 0.016, 0.9813, 0.871], ["N", 0.3264, 0.9362, 0.3457], ["Ti", 0.5478, 0.4338, 0.4028], ["Zr", 0.2535, 0.2391, 0.453], ["Zr", 0.2154, 0.2448, 0.5927], ["O", 0.3714, 0.0049, 0.8506], ["O", 0.6821, 0.9899, 0.5109], ["N", 0.081, 0.0384, 0.6338], ["O", 0.8601, 0.3069, 0.5783], ["N", 0.4228, 0.7376, 0.3854], ["Ti", 0.7274, 0.1004, 0.443], ["O", 0.8178, 0.649, 0.2672], ["Zr", 0.5426, 0.8828, 0.3136], ["Zr", 0.9327, 0.094, 0.6806], ["O", 0.0173, 0.2282, 0.6123], ["Ti", 0.3661, 0.9501, 0.6403], ["O", 0.4773, 0.5554, 0.538], ["Zr", 0.8994, 0.0213, 0.8227], ["Zr", 0.2987, 0.5456, 0.5346], ["O", 0.3989, 0.45, 0.435], ["O", 0.5313, 0.5576, 0.348], ["Zr", 0.9187, 0.893, 0.4647], ["N", 0.0398, 0.8538, 0.5326], ["Zr", 0.9935, 0.0867, 0.3537], ["O", 0.6433, 0.2545, 0.7324], ["N", 0.2805, 0.8965, 0.5734], ["O", 0.1731, 0.8521, 0.6725], ["Ti", 0.2207, 0.9828, 0.5104], ["O", 0.4895, 0.8855, 0.6267], ["O", 0.7261, 0.9905, 0.7123], ["Zr", 0.5928, 0.6897, 0.8071], ["Ti", 0.3216, 0.5917, 0.7332], ["N", 0.8073, 0.9629, 0.6149], ["O", 0.02, 0.5843, 0.6634], ["O", 0.9796, 0.0528, 0.5255], ["O", 0.1098, 0.2604, 0.3988], ["N", 0.6395, 0.0762, 0.3699], ["Ti", 0.0767, 0.7108, 0.7227], ["Ti", 0.22, 0.6815, 0.3159], ["N", 0.622, 0.1695, 0.4771], ["O", 0.6407, 0.3869, 0.5755], ["N", 0.4309, 0.2529, 0.4016], ["O", 0.9204, 0.1527, 0.2962], ["O", 0.8976, 0.255, 0.7056], ["N", 0.2056, 0.5012, 0.3381], ["O", 0.1583, 0.218, 0.7073], ["Zr", 0.991, 0.3538, 0.7797], ["Zr", 0.2926, 0.7507, 0.4387], ["Zr", 0.5481, 0.2823, 0.647], ["Zr", 0.1637, 0.0274, 0.7129], ["N", 0.7344, 0.4998, 0.3633], ["Ti", 0.6932, 0.1134, 0.7493], ["Ti", 0.945, 0.9091, 0.5886], ["O", 0.9052, 0.4603, 0.4533], ["O", 0.1361, 0.4553, 0.7137], ["O", 0.5128, 0.1096, 0.6029], ["N", 0.7557, 0.3388, 0.2494], ["Zr", 0.7664, 0.1874, 0.2969], ["N", 0.4084, 0.4876, 0.7528], ["N", 0.2831, 0.1597, 0.5294], ["O", 0.1776, 0.7722, 0.8634], ["N", 0.0753, 0.6288, 0.2667], ["O", 0.4254, 0.7103, 0.8664], ["O", 0.0553, 0.2284, 0.8166], ["O", 0.2216, 0.5415, 0.452], ["O", 0.7213, 0.861, 0.8416], ["O", 0.2336, 0.4424, 0.6106], ["O", 0.1264, 0.573, 0.5675], ["O", 0.3717, 0.7595, 0.2718], ["O", 0.3741, 0.0985, 0.6957], ["Zr", 0.0525, 0.4264, 0.6312], ["O", 0.0484, 0.9636, 0.3164], ["O", 0.2067, 0.481, 0.8119], ["Zr", 0.1177, 0.8792, 0.3695], ["N", 0.1336, 0.014, 0.4328], ["N", 0.5154, 0.9992, 0.7701], ["H", 0.3466, 0.9735, 0.305], ["H", 0.1759, 0.4345, 0.3052], ["H", 0.0992, 0.6539, 0.2253], ["H", 0.6821, 0.3095, 0.2196], ["H", 0.0936, 0.6902, 0.8554], ["H", 0.4162, 0.7018, 0.9071], ["H", 0.576, 0.3317, 0.8696], ["H", 0.2527, 0.5292, 0.8462]]}, "definitions": "The barrier for holes is the channel's valence edge less the insulator's, and that for electrons is the insulator's conduction edge less the channel's. By our own rule, the glass's valence edge passes over one filled level for every 20 anions, which in oxides usually puts it 0.2 to 0.7 eV under the highest, and with nitrogen can put it further. Its conduction edge passes over up to as many empty levels that are spread over fewer than ten atoms.", "run_times": ["r²SCAN and HSE06 on the channel in our DFT code, 2 runs (3 to 12 atoms): 24 to 45 s each on 16 vCPUs (AMD EPYC, Intel Xeon).", "melt, quench and vibrations of the glass with PET-MAD, 6 runs (104 atoms): 1,508 to 2,267 s each on 4 vCPUs (AMD EPYC).", "r²SCAN relaxation of the glass in our DFT code, 6 runs (104 atoms): 190 to 417 s each on 16 vCPUs (AMD EPYC).", "levels of the glass in our DFT code, once with HSE06 and twice with dielectric-dependent PBE0, 6 runs (104 atoms): 248 to 750 s each on 16 vCPUs (AMD EPYC).", "melt and quench of the film with PET-MAD, 16 runs (132 atoms): 937 to 2,242 s each on 4 vCPUs (AMD EPYC, Intel Xeon).", "relaxation of the sheet on the film with PET-MAD and D3, 16 runs (168 atoms): 488 to 747 s each on 4 vCPUs (AMD EPYC).", "r²SCAN+rVV10 relaxation of the stack in our DFT code, 16 runs (168 atoms): 100 to 163 s each on 16 vCPUs (AMD EPYC)."]}